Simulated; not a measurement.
{"formula": "LiTaO3", "space_group": "R3c", "property": "point defect", "of": {"defect": "Ta vacancy"}, "method": {"name": "r²SCAN supercell at one k-point, searched from several starting structures in PBEsol, corrected for its size, and set against HSE06's band edges, with the energies of the states that are stable or nearly so from a larger supercell of 190 atoms", "program": "VASP 6.6.1, with our DFT code for the band edges and the permittivity, and pydefect 0.10.1 for the correction", "known_error": "This sort of defect wasn't checked systematically, but donors' levels deeper than 0.1 eV were 0.4 eV from measured ones on average, and anion vacancies' 0.6 eV; formation energies were 0.5 eV off for Schottky and Frenkel pairs, nearly all in halides, and a like calculation of neutral oxygen vacancies was 0.8 eV off; those tests had no larger supercell."}, "notes": ["Charges from +3 to −5 were calculated, in a supercell of 80 atoms whose images lie 10.3 Å apart. There, at one mean-value k-point, away from Γ, VASP relaxed 74 defect structures with PBEsol, and then, with r²SCAN, the best at each charge that the defect held. A relaxation stops, often at its first step in the second functional, once it is predicted to gain under 4 meV more in the first or 8 meV in the second, and that gain is counted. One that runs out of steps may have up to 50 meV left. The size correction (after Kumagai and Oba) uses a static permittivity of 33 to 39 by axis.", "The remaining notes are on the crystal's structure and ground state.", "In a wide-gap oxide of Ti, V, Nb, Ta, Mo or W, the gap in r²SCAN is typically 0 to 15% below the measured edge of absorption, by our tests.", "With spin–orbit coupling a gap in r²SCAN is usually too narrow, so it needn't be nearer the real one than the gap without."], "caution": "Some of these results are doubtful; see the notes after them.", "structure": {"cell": {"a": 5.136, "c": 13.8}, "sites": [["Li", "6a", 0, 0, 0], ["Ta", "6a", 0, 0, 0.2168], ["O", "18b", 0.0471, 0.3437, 0.2856]], "relaxed_in": "r²SCAN", "starting_structure": "a measured one from the Crystallography Open Database"}, "values": {"host_band_gap_eV": 5.38, "stable_charges": null, "transition_levels": [{"charges": "-3/-5", "above_valence_band_eV": null, "below_conduction_band_eV": null}], "formation_energy_with_fermi_level_at_valence_band_top_eV": {"+3": 3.35, "+2": 4.22, "0": 7.01, "-3": null, "-5": 18.17}, "formation_energy_with_fermi_level_in_mid_gap_eV": 4.7, "growth_for_these_energies": {"favours_the_defect": "most", "chemical_potentials_from_elements_at_0_K_eV": {"Ta": -8.5}, "in_equilibrium_with": ["O₂ gas at 1000 K and 1 bar", "solid Li₃TaO₄ from the Materials Project"]}, "opposite_growth": {"chemical_potentials_from_elements_at_0_K_eV": {"Ta": -0.07}, "in_equilibrium_with": ["solid LiTa₄O₈ (structure by analogy)", "solid LiTaO₂ (structure by analogy)"], "adds_to_formation_energy_eV": 8.43}}, "ground_state": {"method": "r²SCAN", "program": "our DFT code", "energy_above_hull_meV_per_atom": 0, "magnetic_order": "none"}, "notes_on_the_results": {"notes": ["Aligned by the mean electrostatic potential, HSE06's valence-band top lies 0.73 eV below r²SCAN's, and its conduction-band bottom 0.31 eV above r²SCAN's, whose gap is 4.35 eV with the supercell's settings. These values leave out spin–orbit coupling, which narrows the ground state's gap by 0.13 eV. Unless it is said below, a deep level stays put while those edges move, so its depth changes by that edge's shift.", "With r²SCAN, VASP also relaxed the states that are stable or nearly so in a larger supercell, of 190 atoms whose images lie 13.7 Å apart, and corrected them likewise. That changed their energies by +0.20 eV at +3, +0.39 eV at +2, +0.26 eV at +1, +0.04 eV at 0, −0.04 eV at −1, −0.02 eV at −2, −0.14 eV at −4 and −0.14 eV at −5. The results include those changes, while the structures, the relaxation that follows a capture and any other state's energy are the first cell's. Counting from the valence-band top, the first cell alone gave (+3/+2) at 0.68 eV; (+2/0) at 1.57 eV; (0/−5) unsettled at 2.26 eV. Not all of that is settled. A still larger cell might move (+3/+2), (+2/0) and the formation energy by up to as much again, either way.", "The level (−3/−5) isn't given: a further hole may well be held like the one before it, but this method can't show how deeply.", "At a charge of −5, one Li atom nearby moves 1.4 Å towards the site, and then has 4 O at 1.76 to 2.04 Å, while 2 other Li atoms move 1.4 Å towards the site. At a charge of 0, with one unpaired electron and 94% of the atoms' spin on three O, one O atom nearby moves 1.8 Å, into the empty site, and then has 2 O at 1.35 Å. At a charge of +2, with one unpaired electron and 85% of the atoms' spin on three O, one O atom nearby moves 1.9 Å, and then has 1 O at 1.33 Å, while one other O atom moves 1.7 Å, and 4 atoms have between them formed 2 O–O bonds of 1.23 to 1.33 Å. At a charge of +3, one O atom nearby moves 2.3 Å, into the empty site, and then has 1 O at 1.30 Å, while one other O atom moves 1.8 Å, and 5 atoms have between them formed 3 O–O bonds of 1.30 to 1.50 Å.", "At a charge of +1 it or the atoms near it can rearrange, but the best such structure that was found misses being stable by 0.48 eV where it comes nearest: one O atom nearby moves 1.8 Å, into the empty site, and then has 2 O at 1.27 to 1.35 Å.", "The following capture's numbers are only for information, and aren't settled, since the energy of one of its two charges isn't. At a charge of 0 the defect can capture an electron from the conduction-band bottom, which frees 2.93 eV. The atoms then move, by 2.9 amu^½ Å in mass-weighted distance, and give 1.60 eV to phonons, so the emission peaks at 1.33 eV. Of that relaxation, 0.42 eV is the correction for the cell's size, mostly for the ions' polarisation beyond it. The motion and its forces are only those within the cell. By the forces that set off that motion, the phonons' mean energy is 88 meV, and so the Huang–Rhys factor is 18. That makes the band 0.88 eV wide at half its height in the cold, and 0.91 eV at 300 K. The two states' parabolas cross 0.27 eV up, which is the classical barrier to capture without light. Any error in HSE06's gap passes into these energies. This capture is at the level (0/−1), 2.46 eV above the valence-band top and 2.93 eV below the conduction-band bottom. That isn't among the levels above, since the state at a charge of −1 misses being stable by 0.23 eV where it comes nearest. In that state, one O atom nearby moves 1.8 Å, and then has 2 O at 1.48 Å.", "At a charge of +1 at least one starting structure didn't settle, or rearranged the whole cell, and is left out. At a charge of −3 or above, the vacancy's holes can bond the anions around it in many ways. So further starting structures brought those anions together, or moved one towards the empty site. The most promising new structures, if any, were also relaxed in r²SCAN, and count where it finds them clearly lower. A still lower one isn't ruled out. At a charge of −5 the correction for the cell's size is 2.4 eV. It takes the charge as a point, and hasn't been tested here at so high a charge, so what rests on that state is less sure than usual.", "These further numbers aren't settled. A state at a charge of −3 isn't counted, since this method can't put a further, loosely held hole on the same footing as the trapped first one. If it is counted, then by r²SCAN's own states, at +3, +2, +1, 0, −1, −2, −3, −4 and −5, without the trapped one, the metastable (−3/−4) lies 1.68 eV above the valence-band top, and (0/−5) lies 2.23 eV above the valence-band top.", "The closed shell at a charge of +1 came out unstable beside a stable open one, from whose structure it wasn't started. So a lower form or spin of it may have been missed, and its energy and levels aren't settled. The closed shell at a charge of −1 came out unstable beside a stable open one, from whose structure it wasn't started. So a lower form or spin of it may have been missed, and its energy and levels aren't settled. With the Fermi level at the conduction-band bottom, Li on Ta's site and a distant vacancy of Li together cost 1.4 eV less, so there this vacancy may turn into such a pair. Whether a charge more positive than −3 is stable isn't known, since that turns on an energy that this method can't give.", "These numbers aren't settled, and are only for information. The charges that came out stable are +3, +2, 0 and −5. With the Fermi level at the valence-band top, the formation energy came out at 6.10 eV at a charge of +1, 9.47 eV at −1, 12.10 eV at −2 and 16.01 eV or less at −3. A bound isn't a run's energy, but that of the next charge with a weakly bound carrier added. Counted from the valence-band top, the runs put the level (+3/+2) at 0.87 eV, the level (+2/0) at 1.40 eV and the level (0/−5) at 2.23 eV.", "With the Fermi level at the valence-band top, the formation energy is 16.26 eV at a charge of −4. By these runs that charge is never stable.", "O₂ is taken as no richer than at 1000 K and 1 bar, and all else is at 0 K. With the Fermi level less than 1.75 eV below the conduction-band bottom its energy is below zero, so it would form until it had pushed the Fermi level back.", "The size correction reaches 2.4 eV in the first supercell, so the energy at a charge of −5 is less sure. Only the nearest neighbours are listed, so longer bonds may be left out. In such a compound of Ta, HSE06's gap may be too wide as well as too narrow, and the levels' depths err with it. The edges' error also passes into the formation energies of charged states, and of those with a shallow or localised carrier.", "The remaining notes are on the crystal's structure and ground state.", "Learned potentials relaxed some other structures of this formula and put them higher, and DFT didn't calculate them, so one may still be lower."]}, "run_times": {"this_property": ["Our DFT code, r²SCAN single point (10 atoms, 108 k-points): 4 s on 4 vCPUs (Intel Xeon 6975P-C).", "Our DFT code, HSE06 single point with band energies (10 atoms, 4×4×4 k-mesh, bands at 3 k-points): 14 s on 16 vCPUs (Intel Xeon).", "Our DFT code, r²SCAN single point with band energies (10 atoms, 6×6×6 k-mesh, bands at 4 k-points): 6 s on 4 vCPUs (AMD EPYC 9R45).", "Our DFT code, r²SCAN DFPT Γ-point phonons, permittivity and Born charges with their ground state (10 atoms, 108 k-points, further k-points of its own for the field's response): 42 s on 4 vCPUs (Intel Xeon Platinum 8259CL).", "pydefect, finite-size charge corrections, 99 runs: 2 to 3 s each on 4 vCPUs, summing to 3.5 min.", "Its runs, timed or not, include those on the perfect crystal, and any on an element, but not those behind its hull of competing phases."]}}